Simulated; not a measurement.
{"formula": "Ca2NiTaO6", "space_group": "P2_1/m", "property": "plasma frequency and Fermi velocity", "method": {"name": "r²SCAN+U (U = 2.4 eV on Ni)", "program": "The DFT code and BoltzTraP2 26.3.1", "known_error": "In our tests on 28 metals, its plasma frequencies missed the measured ones by 13% in the median and were mostly too high, most of all in the magnets Fe and FeSn, at 1.7 and 2.6 times the measured."}, "notes": ["BoltzTraP2 interpolated the bands from 699 irreducible k-points. The sums over the Fermi surface are at 300 K, without spin–orbit coupling. The plasma frequency is Drude's, unscreened. All electrons are taken to have one mean free path λ, which isn't calculated. Correlations that make electrons heavier are left out.", "These figures depend on the U, and this method can leave a real Mott insulator metallic.", "These are the figures of the magnetic order that is given, and can change much with that order.", "The remaining notes are on the crystal's structure and ground state.", "r²SCAN+U can choose the wrong magnetic order, or give one to a crystal that really has none."], "caution": "The crystal's structure or ground state is in some doubt; see the notes after the results.", "structure": {"cell": {"a": 5.389, "b": 7.674, "c": 5.543, "beta": 91.02}, "sites": [["Ca", "2e", 0.0096, 0.25, 0.4349], ["Ca", "2e", 0.4821, 0.25, 0.9599], ["Ni", "2a", 0, 0, 0], ["Ta", "2d", 0.5, 0, 0.5], ["O", "2e", 0.5886, 0.25, 0.5265], ["O", "2e", 0.9078, 0.25, 0.0253], ["O", "4f", 0.2115, 0.043, 0.7025], ["O", "4f", 0.2944, 0.046, 0.2104]], "relaxed_in": "r²SCAN+U (U = 2.4 eV on Ni)", "starting_structure": "a calculated one from the Alexandria database"}, "values": {"plasma_frequency_eV": 1.62, "rms_fermi_velocity_1e5_m_per_s": 2.59, "resistivity_times_mean_free_path_1e-16_ohm_m2": 51.2, "lowest_plasma_frequency_eV": 1.36, "highest_plasma_frequency_eV": 1.79, "resistivity_times_mean_free_path_along_best_axis_1e-16_ohm_m2": 39.9, "resistivity_times_mean_free_path_along_worst_axis_1e-16_ohm_m2": 68.3, "spin_polarisation_of_current_percent": 100}, "ground_state": {"method": "r²SCAN+U", "program": "dft", "energy_above_hull_meV_per_atom": 45, "magnetic_order": "ferromagnetic", "kind_of_order_is_decided_in_this_method": false}, "notes_on_the_results": {"notes": ["The plasma frequency is 1.79 eV at 16° from the normal to the ab plane, 1.67 at 16° from a and 1.36 along b, with a root mean square of 1.62.", "The resistivity times λ is 39.9 × 10⁻¹⁶ Ω m² at 11° from [101], 53.0 at 13° from [10−1] and 68.3 along b, with a harmonic mean of 51.2.", "The mean plasma frequency is 1.62 eV for the majority spin and 0.00 eV for the minority spin, which add in squares. In these sums the two spins have 0.17 and 0.00 states per eV and atom. With one relaxation time, the current's spin polarisation is 100%, in favour of the majority spin.", "The remaining notes are on the crystal's structure and ground state.", "The magnetic order is undecided, since the lowest states are too close to rank with confidence.", "The crystal comes out as a metal with its U, which suits insulators: a U favours moments, and an order of charges or orbitals that would open a gap can be missed."]}, "run_times": {"this_property": ["r²SCAN+U single point with band energies, 6 runs (20 atoms, 400 k-points, spin-polarised): from 48 s (bands at 108 k-points) to 92 s (bands at 320 k-points) on 16 vCPUs (AMD EPYC), summing to 7.1 min.", "BoltzTraP2, band interpolation and Boltzmann transport, 3 runs (20 atoms, 6 bands): from 3 s (108 irreducible k-points) to 4 s (699 irreducible k-points) on 4 vCPUs (Intel Xeon), summing to 10 s.", "Together these used 1.9 vCPU-hours."]}}